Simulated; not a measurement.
{"series": "Ions by the loss of F from GeH₄₋ₙFₙ, in the gas", "what_changes": "the number of H ligands that F replaces, n", "about": "These values are gathered from the members' own records, and the series may have further members that aren't given here. A pair of members is compared in the methods that have both. The methods disagree on it if two put it in opposite orders, each by more than any stated margin, and it's otherwise too close to tell if one is within that margin. Signs are counted likewise. A percentage is null where the mean size is within the margin. Agreement between methods doesn't show that they're right.", "quantities": [{"quantity": "the threshold at 0 K of dissociative attachment, with the electron on what is lost, in eV", "methods_and_checks": ["A threshold is the least energy that an electron has to bring for the parts at rest, with no barrier or resonance calculated, and a negative one means that the step gives out energy. Single points in PySCF, in a triple-zeta basis with diffuse functions (quadruple zeta for CCSD(T)), on ωB97X-D3(BJ) structures, with a shared spin–orbit shift and, unless the value is vertical, zero-point energy. A member may never have been made. Each ion has the lowest form that any start reached. Other isomers weren't searched for, and may lie lower. Thresholds of attachment aren't checked against measurements."], "members": [{"member": "e⁻ + GeH3F → GeH3 + F⁻", "ωB97M-V": 1.99, "PBE0-D3(BJ)": 1.97, "r²SCAN-D4": 1.97, "B2GP-PLYP-D3(BJ)": 2.0, "CCSD(T)": 2.04}, {"member": "e⁻ + GeH2F2 → GeH2F + F⁻", "ωB97M-V": 2.15, "PBE0-D3(BJ)": 2.14, "r²SCAN-D4": 2.16, "B2GP-PLYP-D3(BJ)": 2.18, "CCSD(T)": 2.26}, {"member": "e⁻ + GeHF3 → GeHF2 + F⁻", "ωB97M-V": 2.07, "PBE0-D3(BJ)": 2.06, "r²SCAN-D4": 2.08, "B2GP-PLYP-D3(BJ)": 2.12, "CCSD(T)": 2.25}, {"member": "e⁻ + GeF4 → GeF3 + F⁻", "ωB97M-V": 1.86, "PBE0-D3(BJ)": 1.86, "r²SCAN-D4": 1.88, "B2GP-PLYP-D3(BJ)": 1.93, "CCSD(T)": 2.09}], "agreement": {"margin": 0.05, "all methods": {"on_each_member's_sign": {"agree": 4, "disagree": 0}, "on_each_pair's_order": {"agree": 4, "disagree": 0, "too_close_to_tell": 2}}, "PBE0-D3(BJ) against ωB97M-V": {"on_each_member's_sign": {"agree": 4, "disagree": 0}, "on_each_pair's_order": {"agree": 6, "disagree": 0}, "mean_difference": -0.01, "mean_absolute_difference_as_percent_of_the_mean_size": 0.5, "mean_absolute_difference_in_changes_between_members_as_percent_of_their_mean_size": 6.3}, "r²SCAN-D4 against ωB97M-V": {"on_each_member's_sign": {"agree": 4, "disagree": 0}, "on_each_pair's_order": {"agree": 6, "disagree": 0}, "mean_difference": 0.005, "mean_absolute_difference_as_percent_of_the_mean_size": 0.7, "mean_absolute_difference_in_changes_between_members_as_percent_of_their_mean_size": 12.6}, "B2GP-PLYP-D3(BJ) against ωB97M-V": {"on_each_member's_sign": {"agree": 4, "disagree": 0}, "on_each_pair's_order": {"agree": 6, "disagree": 0}, "mean_difference": 0.04, "mean_absolute_difference_as_percent_of_the_mean_size": 2.0, "mean_absolute_difference_in_changes_between_members_as_percent_of_their_mean_size": 21.1}, "CCSD(T) against ωB97M-V": {"on_each_member's_sign": {"agree": 4, "disagree": 0}, "on_each_pair's_order": {"agree": 4, "disagree": 0, "too_close_to_tell": 2}, "mean_difference": 0.142, "mean_absolute_difference_as_percent_of_the_mean_size": 7.1, "mean_absolute_difference_in_changes_between_members_as_percent_of_their_mean_size": 64.2}}}, {"quantity": "the threshold at 0 K of dissociative ionisation, in eV", "methods_and_checks": ["A threshold is the least energy that an electron has to bring for the parts at rest, with no barrier or resonance calculated, and a negative one means that the step gives out energy. Single points in PySCF, in a triple-zeta basis with diffuse functions (quadruple zeta for CCSD(T)), on ωB97X-D3(BJ) structures, with a shared spin–orbit shift and, unless the value is vertical, zero-point energy. A member may never have been made. Each ion has the lowest form that any start reached. Other isomers weren't searched for, and may lie lower. The check that follows covers only the members that are marked as within it. On 16 measured thresholds of dissociative ionisation (of halomethanes, three hydrides and three carbonyls), ωB97M-V is off by a mean of 0.25 eV (2.1%), which passes the limit of 3% that was set beforehand, as do its trends."], "members": [{"member": "e⁻ + GeH3F → GeH3⁺ + F + 2 e⁻", "ωB97M-V": 13.22, "PBE0-D3(BJ)": 13.2, "r²SCAN-D4": 13.41, "B2GP-PLYP-D3(BJ)": 13.26, "CCSD(T)": 13.35}, {"member": "e⁻ + GeH2F2 → GeH2F⁺ + F + 2 e⁻", "ωB97M-V": 13.69, "PBE0-D3(BJ)": 13.65, "r²SCAN-D4": 13.83, "B2GP-PLYP-D3(BJ)": 13.74, "CCSD(T)": 13.83}, {"member": "e⁻ + GeHF3 → GeHF2⁺ + F + 2 e⁻", "ωB97M-V": 14.37, "PBE0-D3(BJ)": 14.31, "r²SCAN-D4": 14.46, "B2GP-PLYP-D3(BJ)": 14.42, "CCSD(T)": 14.51}, {"member": "e⁻ + GeF4 → GeF3⁺ + F + 2 e⁻", "ωB97M-V": 15.32, "PBE0-D3(BJ)": 15.23, "r²SCAN-D4": 15.37, "B2GP-PLYP-D3(BJ)": 15.36, "CCSD(T)": 15.46}], "agreement": {"margin": 0.05, "all methods": {"on_each_member's_sign": {"agree": 4, "disagree": 0}, "on_each_pair's_order": {"agree": 6, "disagree": 0}}, "PBE0-D3(BJ) against ωB97M-V": {"on_each_member's_sign": {"agree": 4, "disagree": 0}, "on_each_pair's_order": {"agree": 6, "disagree": 0}, "mean_difference": -0.0525, "mean_absolute_difference_as_percent_of_the_mean_size": 0.4, "mean_absolute_difference_in_changes_between_members_as_percent_of_their_mean_size": 3.3}, "r²SCAN-D4 against ωB97M-V": {"on_each_member's_sign": {"agree": 4, "disagree": 0}, "on_each_pair's_order": {"agree": 6, "disagree": 0}, "mean_difference": 0.118, "mean_absolute_difference_as_percent_of_the_mean_size": 0.8, "mean_absolute_difference_in_changes_between_members_as_percent_of_their_mean_size": 6.7}, "B2GP-PLYP-D3(BJ) against ωB97M-V": {"on_each_member's_sign": {"agree": 4, "disagree": 0}, "on_each_pair's_order": {"agree": 6, "disagree": 0}, "mean_difference": 0.045, "mean_absolute_difference_as_percent_of_the_mean_size": 0.3, "mean_absolute_difference_in_changes_between_members_as_percent_of_their_mean_size": 0.6}, "CCSD(T) against ωB97M-V": {"on_each_member's_sign": {"agree": 4, "disagree": 0}, "on_each_pair's_order": {"agree": 6, "disagree": 0}, "mean_difference": 0.138, "mean_absolute_difference_as_percent_of_the_mean_size": 1.0, "mean_absolute_difference_in_changes_between_members_as_percent_of_their_mean_size": 0.4}}}, {"quantity": "the threshold at 0 K of dissociative attachment, with the electron on what remains, in eV", "methods_and_checks": ["A threshold is the least energy that an electron has to bring for the parts at rest, with no barrier or resonance calculated, and a negative one means that the step gives out energy. Single points in PySCF, in a triple-zeta basis with diffuse functions (quadruple zeta for CCSD(T)), on ωB97X-D3(BJ) structures, with a shared spin–orbit shift and, unless the value is vertical, zero-point energy. A member may never have been made. Each ion has the lowest form that any start reached. Other isomers weren't searched for, and may lie lower. Thresholds of attachment aren't checked against measurements."], "members": [{"member": "e⁻ + GeH3F → GeH3⁻ + F", "ωB97M-V": 3.69, "PBE0-D3(BJ)": 3.62, "r²SCAN-D4": 3.68, "B2GP-PLYP-D3(BJ)": 3.83, "CCSD(T)": 3.77}, {"member": "e⁻ + GeH2F2 → GeH2F⁻ + F", "ωB97M-V": 3.43, "PBE0-D3(BJ)": 3.39, "r²SCAN-D4": 3.49, "B2GP-PLYP-D3(BJ)": 3.58, "CCSD(T)": 3.58}, {"member": "e⁻ + GeHF3 → GeHF2⁻ + F", "ωB97M-V": 2.74, "PBE0-D3(BJ)": 2.74, "r²SCAN-D4": 2.86, "B2GP-PLYP-D3(BJ)": 2.89, "CCSD(T)": 2.96}, {"member": "e⁻ + GeF4 → GeF3⁻ + F", "ωB97M-V": 1.39, "PBE0-D3(BJ)": 1.42, "r²SCAN-D4": 1.55, "B2GP-PLYP-D3(BJ)": 1.54, "CCSD(T)": 1.66}], "agreement": {"margin": 0.05, "all methods": {"on_each_member's_sign": {"agree": 4, "disagree": 0}, "on_each_pair's_order": {"agree": 6, "disagree": 0}}, "PBE0-D3(BJ) against ωB97M-V": {"on_each_member's_sign": {"agree": 4, "disagree": 0}, "on_each_pair's_order": {"agree": 6, "disagree": 0}, "mean_difference": -0.02, "mean_absolute_difference_as_percent_of_the_mean_size": 1.2, "mean_absolute_difference_in_changes_between_members_as_percent_of_their_mean_size": 4.5}, "r²SCAN-D4 against ωB97M-V": {"on_each_member's_sign": {"agree": 4, "disagree": 0}, "on_each_pair's_order": {"agree": 6, "disagree": 0}, "mean_difference": 0.0825, "mean_absolute_difference_as_percent_of_the_mean_size": 3.1, "mean_absolute_difference_in_changes_between_members_as_percent_of_their_mean_size": 7.5}, "B2GP-PLYP-D3(BJ) against ωB97M-V": {"on_each_member's_sign": {"agree": 4, "disagree": 0}, "on_each_pair's_order": {"agree": 6, "disagree": 0}, "mean_difference": 0.148, "mean_absolute_difference_as_percent_of_the_mean_size": 5.2, "mean_absolute_difference_in_changes_between_members_as_percent_of_their_mean_size": 0.4}, "CCSD(T) against ωB97M-V": {"on_each_member's_sign": {"agree": 4, "disagree": 0}, "on_each_pair's_order": {"agree": 6, "disagree": 0}, "mean_difference": 0.18, "mean_absolute_difference_as_percent_of_the_mean_size": 6.4, "mean_absolute_difference_in_changes_between_members_as_percent_of_their_mean_size": 8.4}}}]}